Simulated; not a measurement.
{"material": "KTa₀.₂₅Nb₀.₇₅O₃/BiInO₃ on BiInO₃(001)", "family": "junctions of perovskite oxides", "design": {"substrate": "BiInO3", "face": "001", "first": "KTa0.25Nb0.75O3", "second": "BiInO3"}, "junction": "KTa₀.₂₅Nb₀.₇₅O₃/BiInO₃ on BiInO₃(001)", "structure": "perovskite", "substrate": "BiInO₃", "face": "(001)", "method": {"program": "dft", "version": "0.2.0 for most permittivities and relaxations of superlattices", "settings": "PAW at 520 eV. Each layer is relaxed in r²SCAN as a strained bulk crystal. Its band edges are those of a dielectric-dependent hybrid, which is PBE0 with its share of exact exchange set once to the inverse of the layer's electronic permittivity in r²SCAN. r²SCAN adds the shifts from a finer k-mesh and from spin–orbit coupling. The potentials at the atoms of an r²SCAN superlattice line up the two layers, whose middles are held while the interfaces relax, and the barriers are the mean of its two interfaces'."}, "check_against_measurements": {"summary": "The barrier for holes was compared with five measured junctions (Schafranek et al., 2011; Treske et al., 2015; Baniecki et al., 2017; Kim et al., 2019; Hoffmann et al., 2026), which are too few for a verdict. Two of the five are photoemission values that their authors think 0.3 and 0.4 eV too small, and two more junctions were left out since laboratories disagree. Its mean error was 0.58 eV in a value, more than the measured values' mean size of 0.34 eV, and 0.43 eV in a change between two junctions, which beats predicting no change (0.73 eV) only through one of the five. Two barriers calculated as 1.1 eV were measured as 0.16 and 0.30 eV, and one calculated as −0.54 eV as 0.15 eV. HSE06, which hadn't been chosen beforehand, did better on the same five, with 0.37 eV in a value and 0.16 eV in a change. The barrier for electrons did worse than predicting no change, with a mean error of 1.2 eV on six junctions, whose values were derived from valence offsets and gaps, or from tunnelling fits that their authors call underestimates (Kim et al., 2017 and 2019; Cho et al., 2021). Alloys and the gaps are unchecked.", "properties": {"barrier for holes": {"bar": "missed, with too few cases, an error in a change of 0.43 eV, against a bar of 0.35 and 0.73 for predicting no change, and an error in a value of 0.58 eV, against a bar of 0.17", "least_change_taken_as_resolved": "0.75 eV"}}, "failed": {"barrier for electrons": "an error in a change of 0.83 eV, against a bar of 0.13 and 0.27 for predicting no change"}}, "warnings": "An alloy is one small ordered cell, the interfaces are undoped, and the atoms don't vibrate. Whether a layer could be grown, or would relax its strain, separate or take another structure, is untested. Each bulk layer keeps a centre of inversion, so a ferroelectric is calculated unpolarised. The superlattice's free planes can polarise. In five junctions with a titanate, barring their moves in the plane changed the r²SCAN line-up by up to 0.05 eV. Relaxed in the DFT code's r²SCAN, eleven alloys' lattice constants lay from 0.1% below to 0.8% above the interpolated ones, so an alloy's strains can be out by that much. Two B cations in equal amounts are in rock-salt order, whose gap may be far from a random alloy's. The layers share an AO plane at one interface and a BO₂ plane at the other, and the barriers are the mean of the two. Those planes leave no charge even where the cations' valences differ, so any electron gas is left out.", "definitions": "The barrier for electrons is the second layer's conduction edge less the first's, and that for holes is the first's valence edge less the second's. Of the four methods, the last is the result, and the only one that the check against measurements speaks of. The substrate only sets the lattice in the plane. Strain is positive under tension, against a lattice that in an alloy is interpolated linearly between calculated ones.", "barriers_from_the_first_layer_into_the_second_eV": {"r²SCAN": {"electrons": 1.392, "holes": -0.214}, "HSE06": {"electrons": 1.393, "holes": -0.413}, "dielectric-dependent hybrid": {"electrons": 1.326, "holes": -0.361}, "that hybrid with spin–orbit coupling": {"electrons": 0.944, "holes": -0.337}}, "calculated_alignment": "staggered (type II)", "layers": [{"material": "KTa₀.₂₅Nb₀.₇₅O₃", "is_an_ordered_model_of_an_alloy": true, "strains_along_the_cell_vectors_in_the_plane_percent": [2.53, 2.53], "principal_strains_in_the_plane_percent": [2.53, 2.53], "strain_along_the_growth_percent": -0.88, "mean_bonds_A": {"Ta–O": 2.022, "Nb–O": 2.026}, "mean_B_O_B_angles_degrees": {"in the plane": 180.0, "across the plane": 180.0}, "electronic_permittivity_r2scan": 5.65, "share_of_exact_exchange": 0.177, "orbitals_of_the_edges_r2scan": {"valence": {"O 2p": 1.0}, "conduction": {"Ta 5d": 0.019, "Nb 4d": 0.981}}, "gap_eV": {"r²SCAN": 1.837, "HSE06": 2.706, "dielectric-dependent hybrid": 2.843, "that hybrid with spin–orbit coupling": 2.824}, "structure_before_relaxing_A": {"symbols": ["O", "O", "O", "O", "O", "O", "O", "O", "O", "O", "O", "O", "Ta", "Nb", "Nb", "Nb", "K", "K", "K", "K"], "cell": [[5.792, 0.0, 0.0], [0.0, 5.792, 0.0], [0.0, 0.0, 7.870063]], "positions": [[1.3032, 1.5928, -0.196749], [4.1992, 1.3032, 0.196749], [1.5928, 4.4888, -0.196749], [4.4888, 4.1992, 0.196749], [0.289604, 0.0, 1.967516], [2.606396, 2.896, 1.967516], [1.3032, 1.5928, 4.131781], [4.1992, 1.3032, 3.738283], [1.5928, 4.4888, 4.131781], [4.4888, 4.1992, 3.738283], [-0.289604, 0.0, 5.902548], [3.185604, 2.896, 5.902548], [0.0, 0.0, 0.0], [2.896, 2.896, 0.0], [0.0, 0.0, 3.935032], [2.896, 2.896, 3.935032], [2.896, 0.0, 1.967516], [0.0, 2.896, 1.967516], [2.896, 0.0, 5.902548], [0.0, 2.896, 5.902548]]}, "structure_after_relaxing_A": {"symbols": ["O", "O", "O", "O", "O", "O", "O", "O", "O", "O", "O", "O", "Ta", "Nb", "Nb", "Nb", "K", "K", "K", "K"], "cell": [[5.792, 0.0, 0.0], [0.0, 5.792, 0.0], [-1.8e-05, -3.3e-05, 7.918695]], "positions": [[1.444085, 1.444064, 7.918654], [4.347873, 1.444152, 3e-05], [1.444109, 4.347815, 7.918665], [4.347897, 4.347903, 4.2e-05], [6.6e-05, 5e-06, 1.981218], [2.895935, 2.896008, 1.976724], [1.449097, 1.449076, 3.95939], [4.342822, 1.449154, 3.959319], [1.44916, 4.342813, 3.959376], [4.342885, 4.342892, 3.959305], [5.791916, -3.8e-05, 5.937478], [2.896047, 2.895959, 5.941972], [-0.0, 0.0, -0.0], [2.896, 2.896, -0.0], [-9e-06, -1.6e-05, 3.959348], [2.895991, 2.895984, 3.959348], [2.896002, 1.7e-05, 1.983041], [-1.8e-05, 2.896011, 1.983062], [2.89598, -5e-05, 5.935654], [1e-06, 2.895956, 5.935633]]}}, {"material": "BiInO₃", "is_an_ordered_model_of_an_alloy": false, "strains_along_the_cell_vectors_in_the_plane_percent": [0.0, 0.0], "principal_strains_in_the_plane_percent": [0.0, 0.0], "strain_along_the_growth_percent": -0.2, "mean_bonds_A": {"In–O": 2.182}, "mean_B_O_B_angles_degrees": {"in the plane": 140.2, "across the plane": 137.7}, "electronic_permittivity_r2scan": 5.78, "share_of_exact_exchange": 0.173, "orbitals_of_the_edges_r2scan": {"valence": {"O 2p": 0.772, "In 4d": 0.006, "Bi 6s": 0.2, "Bi 6p": 0.021}, "conduction": {"O 2s": 0.158, "O 2p": 0.066, "In 5s": 0.282, "In 5p": 0.054, "Bi 6s": 0.019, "Bi 6p": 0.42}}, "gap_eV": {"r²SCAN": 3.014, "HSE06": 3.686, "dielectric-dependent hybrid": 3.809, "that hybrid with spin–orbit coupling": 3.432}, "structure_before_relaxing_A": {"symbols": ["O", "O", "O", "O", "O", "O", "O", "O", "O", "O", "O", "O", "In", "In", "In", "In", "Bi", "Bi", "Bi", "Bi"], "cell": [[5.792, 0.0, 0.0], [0.0, 5.792, 0.0], [0.0, 0.0, 8.191]], "positions": [[1.3032, 1.5928, -0.204778], [4.1992, 1.3032, 0.204778], [1.5928, 4.4888, -0.204778], [4.4888, 4.1992, 0.204778], [0.289596, 0.0, 2.04775], [2.606404, 2.896, 2.04775], [1.3032, 1.5928, 4.300278], [4.1992, 1.3032, 3.890722], [1.5928, 4.4888, 4.300278], [4.4888, 4.1992, 3.890722], [-0.289596, 0.0, 6.14325], [3.185596, 2.896, 6.14325], [0.0, 0.0, 0.0], [2.896, 2.896, 0.0], [0.0, 0.0, 4.0955], [2.896, 2.896, 4.0955], [2.896, 0.0, 2.04775], [0.0, 2.896, 2.04775], [2.896, 0.0, 6.14325], [0.0, 2.896, 6.14325]]}, "structure_after_relaxing_A": {"symbols": ["O", "O", "O", "O", "O", "O", "O", "O", "O", "O", "O", "O", "In", "In", "In", "In", "Bi", "Bi", "Bi", "Bi"], "cell": [[5.792, 0.0, 0.0], [0.0, 5.792, 0.0], [0.0, 0.0, 8.174928]], "positions": [[1.026918, 1.819899, 7.691001], [3.922918, 1.076101, 0.483927], [1.869082, 4.715899, 7.691001], [4.765082, 3.972101, 0.483927], [0.757773, 0.227139, 2.043732], [2.138227, 3.123139, 2.043732], [1.026918, 1.819899, 4.571391], [3.922918, 1.076101, 3.603537], [1.869082, 4.715899, 4.571391], [4.765082, 3.972101, 3.603537], [5.034227, -0.227139, 6.131196], [3.653773, 2.668861, 6.131196], [-0.0, 0.0, -0.0], [2.896, 2.896, -0.0], [0.0, 0.0, 4.087464], [2.896, 2.896, 4.087464], [2.942286, -0.217598, 2.043732], [-0.046286, 2.678402, 2.043732], [2.849714, 0.217598, 6.131196], [0.046286, 3.113598, 6.131196]]}}], "superlattice": {"thicknesses_A": {"BiInO₃": 22.5, "KTa₀.₂₅Nb₀.₇₅O₃": 25.7}, "atoms_held": [1, 3, 6, 8, 11, 14, 17, 20, 23, 26, 29, 31, 34, 36, 39, 42, 45, 48, 51, 53, 56, 59, 63, 66, 70, 73, 76, 79, 82, 85, 89, 92, 95, 98, 102, 105, 108, 111, 115, 118], "structure_before_relaxing_A": {"symbols": ["O", "O", "O", "O", "O", "O", "O", "O", "O", "O", "O", "O", "O", "O", "O", "O", "O", "O", "O", "O", "O", "O", "O", "O", "O", "O", "O", "O", "O", "O", "O", "O", "O", "In", "In", "In", "In", "In", "In", "In", "In", "In", "In", "In", "Bi", "Bi", "Bi", "Bi", "Bi", "Bi", "Bi", "Bi", "Bi", "Bi", "Bi", "O", "O", "O", "O", "O", "O", "O", "O", "O", "O", "O", "O", "O", "O", "O", "O", "O", "O", "O", "O", "O", "O", "O", "O", "O", "O", "O", "O", "O", "O", "O", "O", "O", "O", "O", "O", "O", "O", "O", "Ta", "Ta", "Ta", "Nb", "Nb", "Nb", "Nb", "Nb", "Nb", "Nb", "Nb", "Nb", "Nb", "K", "K", "K", "K", "K", "K", "K", "K", "K", "K", "K", "K", "K"], "cell": [[5.792, 0.0, 0.0], [0.0, 5.792, 0.0], [-5.8e-05, -0.000107, 48.216811]], "positions": [[1.02686, 1.819792, 47.732884], [1.026918, 1.819899, 7.691001], [1.026918, 1.819899, 15.865929], [3.922918, 1.076101, 8.658855], [3.922918, 1.076101, 16.833783], [1.869024, 4.715792, 47.732884], [1.869082, 4.715899, 7.691001], [1.869082, 4.715899, 15.865929], [4.765082, 3.972101, 8.658855], [4.765082, 3.972101, 16.833783], [0.757773, 0.227139, 2.043732], [0.757773, 0.227139, 10.21866], [0.757773, 0.227139, 18.393588], [2.138227, 3.123139, 2.043732], [2.138227, 3.123139, 10.21866], [2.138227, 3.123139, 18.393588], [1.026918, 1.819899, 4.571391], [1.026918, 1.819899, 12.746319], [1.026918, 1.819899, 20.921247], [3.922918, 1.076101, 3.603537], [3.922918, 1.076101, 11.778465], [3.922918, 1.076101, 19.953393], [1.869082, 4.715899, 4.571391], [1.869082, 4.715899, 12.746319], [1.869082, 4.715899, 20.921247], [4.765082, 3.972101, 3.603537], [4.765082, 3.972101, 11.778465], [4.765082, 3.972101, 19.953393], [5.034227, 5.564861, 6.131196], [5.034227, 5.564861, 14.306124], [3.653773, 2.668861, 6.131196], [3.653773, 2.668861, 14.306124], [3.653773, 2.668861, 22.481052], [0.0, -0.0, -0.0], [0.0, -0.0, 8.174928], [0.0, -0.0, 16.349856], [2.896, 2.896, 8.174928], [2.896, 2.896, 16.349856], [0.0, -0.0, 4.087464], [0.0, -0.0, 12.262392], [0.0, -0.0, 20.43732], [2.896, 2.896, 4.087464], [2.896, 2.896, 12.262392], [2.896, 2.896, 20.43732], [2.942286, 5.574402, 2.043732], [2.942286, 5.574402, 10.21866], [2.942286, 5.574402, 18.393588], [5.745714, 2.678402, 2.043732], [5.745714, 2.678402, 10.21866], [5.745714, 2.678402, 18.393588], [2.849714, 0.217598, 6.131196], [2.849714, 0.217598, 14.306124], [0.046286, 3.113598, 6.131196], [0.046286, 3.113598, 14.306124], [0.046286, 3.113598, 22.481052], [1.444098, 1.444089, 24.460685], [1.44408, 1.444056, 32.37938], [1.444062, 1.444023, 40.298075], [4.347868, 1.444144, 24.460756], [4.34785, 1.444111, 32.379451], [4.347832, 1.444078, 40.298146], [4.347873, 1.444152, 3e-05], [1.444122, 4.34784, 24.460696], [1.444104, 4.347807, 32.379391], [1.444086, 4.347774, 40.298086], [4.347892, 4.347895, 24.460768], [4.347874, 4.347862, 32.379463], [4.347856, 4.347829, 40.298158], [4.347897, 4.347903, 4.2e-05], [6.1e-05, -3e-06, 26.441944], [4.3e-05, -3.6e-05, 34.360639], [2.5e-05, -6.9e-05, 42.279334], [2.89593, 2.896, 26.43745], [2.895912, 2.895967, 34.356145], [2.895894, 2.895934, 42.27484], [1.449092, 1.449068, 28.420116], [1.449074, 1.449035, 36.338811], [1.449056, 1.449002, 44.257506], [4.342817, 1.449146, 28.420045], [4.342799, 1.449113, 36.33874], [4.342781, 1.44908, 44.257435], [1.449155, 4.342805, 28.420102], [1.449137, 4.342772, 36.338797], [1.449119, 4.342739, 44.257492], [4.34288, 4.342884, 28.420031], [4.342862, 4.342851, 36.338726], [4.342844, 4.342818, 44.257421], [5.791929, -1.3e-05, 22.479509], [5.791911, -4.6e-05, 30.398204], [5.791893, -7.9e-05, 38.316899], [5.791875, 5.791888, 46.235594], [2.896042, 2.895951, 30.402698], [2.896024, 2.895918, 38.321393], [2.896006, 2.895885, 46.240088], [-5e-06, -8e-06, 24.460726], [-2.3e-05, -4.1e-05, 32.379421], [-4.1e-05, -7.4e-05, 40.298116], [2.895995, 2.895992, 24.460726], [2.895977, 2.895959, 32.379421], [2.895959, 2.895926, 40.298116], [2.896, 2.896, -0.0], [-1.4e-05, -2.4e-05, 28.420074], [-3.2e-05, -5.7e-05, 36.338769], [-5e-05, -9e-05, 44.257464], [2.895986, 2.895976, 28.420074], [2.895968, 2.895943, 36.338769], [2.89595, 2.89591, 44.257464], [2.895997, 9e-06, 26.443767], [2.895979, -2.4e-05, 34.362462], [2.895961, -5.7e-05, 42.281157], [-2.3e-05, 2.896003, 26.443788], [-4.1e-05, 2.89597, 34.362483], [5.791941, 2.895937, 42.281178], [2.895993, -2.5e-05, 22.477685], [2.895975, -5.8e-05, 30.39638], [2.895957, 5.791909, 38.315075], [2.895939, 5.791876, 46.23377], [-4e-06, 2.895948, 30.396359], [-2.2e-05, 2.895915, 38.315054], [-4e-05, 2.895882, 46.233749]]}, "structure_after_relaxing_A": {"symbols": ["O", "O", "O", "O", "O", "O", "O", "O", "O", "O", "O", "O", "O", "O", "O", "O", "O", "O", "O", "O", "O", "O", "O", "O", "O", "O", "O", "O", "O", "O", "O", "O", "O", "In", "In", "In", "In", "In", "In", "In", "In", "In", "In", "In", "Bi", "Bi", "Bi", "Bi", "Bi", "Bi", "Bi", "Bi", "Bi", "Bi", "Bi", "O", "O", "O", "O", "O", "O", "O", "O", "O", "O", "O", "O", "O", "O", "O", "O", "O", "O", "O", "O", "O", "O", "O", "O", "O", "O", "O", "O", "O", "O", "O", "O", "O", "O", "O", "O", "O", "O", "O", "Ta", "Ta", "Ta", "Nb", "Nb", "Nb", "Nb", "Nb", "Nb", "Nb", "Nb", "Nb", "Nb", "K", "K", "K", "K", "K", "K", "K", "K", "K", "K", "K", "K", "K"], "cell": [[5.792, 0.0, 0.0], [0.0, 5.792, 0.0], [-5.8e-05, -0.000107, 48.216811]], "positions": [[1.345957, 1.72941, 48.124203], [1.026918, 1.819899, 7.691001], [0.97827, 1.866623, 15.88514], [3.922918, 1.076101, 8.658855], [3.854073, 1.06321, 16.727676], [1.884443, 4.615115, 48.181775], [1.869082, 4.715899, 7.691001], [1.821155, 4.725763, 15.863769], [4.765082, 3.972101, 8.658855], [4.548818, 4.173217, 17.003429], [0.649946, 0.146745, 2.075133], [0.757773, 0.227139, 10.21866], [0.696414, 0.322076, 18.334599], [2.428702, 3.176684, 2.055368], [2.138227, 3.123139, 10.21866], [2.243872, 3.085268, 18.377934], [1.140239, 1.779865, 4.63937], [1.026918, 1.819899, 12.746319], [1.022987, 1.852883, 20.571746], [4.217466, 1.307355, 3.434869], [3.922918, 1.076101, 11.778465], [4.058489, 1.068971, 19.862671], [1.961103, 4.773399, 4.492844], [1.869082, 4.715899, 12.746319], [1.630532, 4.457031, 20.887906], [4.80325, 3.96136, 3.710287], [4.765082, 3.972101, 11.778465], [4.809896, 3.888795, 20.352039], [5.043136, 5.575376, 6.138043], [5.034227, 5.564861, 14.306124], [3.678849, 2.649017, 6.161519], [3.653773, 2.668861, 14.306124], [2.863966, 2.75607, 22.586778], [0.017067, -0.046809, 0.02238], [0.0, 0.0, 8.174928], [-0.026674, 0.007459, 16.329356], [2.896, 2.896, 8.174928], [2.903014, 2.920045, 16.338089], [0.005553, 0.005006, 4.103422], [0.0, -0.0, 12.262392], [0.031209, -0.001232, 20.427131], [2.928667, 2.877647, 4.123618], [2.896, 2.896, 12.262392], [2.984696, 2.825117, 20.416572], [2.77326, 5.394105, 1.933093], [2.942286, 5.574402, 10.21866], [3.012338, 5.568615, 18.260722], [5.534587, 2.627668, 2.082677], [5.745714, 2.678402, 10.21866], [5.922396, 2.572906, 18.558678], [2.836079, 0.212653, 6.155836], [2.849714, 0.217598, 14.306124], [0.04633, 3.107535, 6.105675], [0.046286, 3.113598, 14.306124], [0.402848, 3.304293, 22.233395], [1.395378, 1.397805, 24.492154], [1.44408, 1.444056, 32.37938], [1.425957, 1.422692, 40.287343], [4.354383, 1.411532, 24.5612], [4.34785, 1.444111, 32.379451], [4.321295, 1.483513, 40.295347], [4.148775, 1.419529, 0.388776], [1.452996, 4.278653, 24.428804], [1.444104, 4.347807, 32.379391], [1.426015, 4.378755, 40.291042], [4.305366, 4.303736, 24.554437], [4.347874, 4.347862, 32.379463], [4.320422, 4.317787, 40.296998], [4.525574, 4.08897, 0.492895], [0.044195, -0.075532, 26.476583], [4.3e-05, -3.6e-05, 34.360639], [-0.031059, 0.01234, 42.261483], [2.884663, 2.856304, 26.480778], [2.895912, 2.895967, 34.356145], [2.834611, 2.899372, 42.261667], [1.464129, 1.465266, 28.456833], [1.449074, 1.449035, 36.338811], [1.437487, 1.438358, 44.28184], [4.368599, 1.398967, 28.4266], [4.342799, 1.449113, 36.33874], [4.319217, 1.511786, 44.201568], [1.470909, 4.295964, 28.459675], [1.449137, 4.342772, 36.338797], [1.441638, 4.3804, 44.267], [4.359025, 4.361531, 28.447124], [4.342862, 4.342851, 36.338726], [4.31344, 4.319147, 44.183388], [5.652492, -0.192332, 22.593916], [5.810841, -0.009228, 30.410989], [5.791893, -7.9e-05, 38.316899], [5.655828, 5.776029, 46.143338], [2.929139, 2.880947, 30.418866], [2.896024, 2.895918, 38.321393], [3.028842, 2.922406, 46.270105], [-0.010475, 0.171286, 24.516792], [-2.3e-05, -4.1e-05, 32.379421], [0.182066, 0.005206, 40.30874], [2.946992, 3.036094, 24.50042], [2.895977, 2.895959, 32.379421], [3.079553, 2.900604, 40.276593], [2.821596, 2.839259, -0.046338], [-0.210535, -0.01687, 28.44364], [-3.2e-05, -5.7e-05, 36.338769], [0.205619, 0.01312, 44.273683], [2.68326, 2.881575, 28.441305], [2.895968, 2.895943, 36.338769], [3.096328, 2.915782, 44.188277], [2.821466, 0.025601, 26.485801], [2.895979, -2.4e-05, 34.362462], [2.997937, 0.012901, 42.255065], [-0.044683, 2.930843, 26.479196], [-4.1e-05, 2.89597, 34.362483], [5.905703, 2.904399, 42.26005], [2.962563, 0.103856, 22.554573], [2.839624, -0.006847, 30.433759], [2.895957, 5.791909, 38.315075], [2.982117, 5.828015, 46.157907], [-0.058771, 2.887545, 30.431951], [-2.2e-05, 2.895915, 38.315054], [0.030055, 2.929069, 46.183738]]}}, "run_times": ["r²SCAN relaxation of a strained layer in the DFT code, 4 runs (20 atoms): 47 to 144 s each on 16 vCPUs (AMD EPYC, Intel Xeon).", "r²SCAN bands and permittivity of a strained layer in the DFT code (20 atoms): 511 s on 16 vCPUs (Intel Xeon).", "r²SCAN, HSE06, dielectric-dependent hybrid and spin–orbit levels of a strained layer in the DFT code, 2 runs (20 atoms): 171 to 258 s each on 16 vCPUs (AMD EPYC, Intel Xeon).", "r²SCAN bands and permittivity of a strained layer in the DFT code (20 atoms): 115 s on 16 vCPUs (Intel Xeon).", "r²SCAN relaxation of the superlattice (120 atoms): 313 s on 16 vCPUs (AMD EPYC)."]}